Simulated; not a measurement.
{"formula": "Tm3Ni6Si2", "space_group": "Im-3m", "property": "electric field gradients and quadrupole couplings", "method": {"name": "r²SCAN", "program": "our DFT code", "known_error": "In our tests on 74 crystals, 83 quadrupole couplings of various elements lay typically 10% from the measured ones, and within 25% four times in five, though small ones can be far off."}, "notes": ["The gradients are for atoms at rest. Vzz is the tensor's principal value of largest size. A coupling is the size of eQVzz/h, for the isotope's tabulated quadrupole moment Q (Stone, IAEA, INDC(NDS)-0833, 2021).", "The gradient at Ni is less sure than the known error says. In our repeats of gradients over 0.3 × 10²¹ V/m² that passed our other checks, our DFT code's and VASP's sizes differed by over a quarter at 17 of 48 sites of Ni and 12 of 44 of Ir, against 4% of all others.", "In our tests on five metals of lanthanides with 4f in the core, each relaxed in both codes, our DFT code's and VASP's gradients at atoms other than the lanthanide and Pt differed by up to a quarter, and small ones and their asymmetries by more.", "Any hyperfine field from the 4f moments of Tm is left out.", "The remaining notes are on the crystal's structure and ground state.", "Tm is calculated as trivalent, with its 4f electrons held in the core, so their moment and levels are left out. Its PAW file is pslibrary's, regenerated with an added f projector that was set by agreement with VASP."], "caution": "Some of these results are doubtful; see the notes after them.", "structure": {"cell": {"a": 8.625}, "sites": [["Tm", "12e", 0.2875, 0, 0], ["Ni", "24h", 0, 0.3305, 0.3305], ["Si", "8c", 0.25, 0.25, 0.25]], "relaxed_in": "r²SCAN", "starting_structure": "a calculated one from the Materials Project"}, "values": {"sites": {"Tm": {"Vzz_1e21_V_per_m2": null}, "Ni": {"Vzz_1e21_V_per_m2": 2.03, "asymmetry": 0.5, "Vzz_axis": "along ⟨100⟩", "isotope": "61Ni", "quadrupole_coupling_size_MHz": 7.95, "highest_NQR_line_MHz": 4.14}, "Si": {"Vzz_1e21_V_per_m2": 0.01}}}, "ground_state": {"method": "r²SCAN", "program": "our DFT code", "energy_above_hull_meV_per_atom": 0, "magnetic_order_without_4f_moments": "none"}, "notes_on_the_results": {"notes": ["In 10²¹ V/m², Vzz comes out as +12.8 (asymmetry 0.00) at Tm. That isn't given as a value, since the 4f electrons are frozen as a round shell, which leaves out their own gradient.", "By Löwdin's projections, Ni's d orbitals hold 8.86 electrons, and dxy + dx²−y² − (dxz + dyz)/2 − dz² is +0.12, with z along the axis of Vzz. These counts move charge from anions to cations, so they compare only between sites with like neighbours, and to about 0.03 electron. A positive imbalance makes Vzz more positive, but uneven p orbitals, which aren't counted, often outweigh it.", "At Si, a coarser mesh of k-points may change the gradient by up to a quarter, or by 0.04 × 10²¹ V/m² where it is small.", "At Si the asymmetry comes out as 0.00. Only Vzz is given as a value, and it shows only that the gradient is near zero, since in a metal so small a one may be mostly the k-mesh's noise."]}, "run_times": {"this_property": ["Our DFT code, r²SCAN single point with electric field gradients (22 atoms, 9×9×9 k-mesh): 17 s on 16 vCPUs (AMD EPYC).", "Our DFT code, r²SCAN single point with electric field gradients (22 atoms, 7×7×7 k-mesh): 27 s on 4 vCPUs (AMD EPYC).", "Our DFT code, r²SCAN single point (22 atoms, 7×7×7 k-mesh): 46 s on 4 vCPUs (AMD EPYC).", "Together these used 9.4 vCPU-minutes."]}}